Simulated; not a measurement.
{"formula": "La4RuRh2", "space_group": "C2/m", "property": "Bader charges", "method": {"name": "r²SCAN, with Bader's analysis of the density", "program": "our DFT code", "known_error": "In our tests on over 100 crystals, our DFT code's and VASP's mean charges of an element differed by 0.01 e in the median, and by about 0.3 e at most, in perchlorates, where our DFT code's match a calculation with all the electrons."}, "notes": ["Sites are numbered by element in the order of the structure's list, and are given only where an element's atoms differ by 0.05 e or more.", "A Bader charge is not an oxidation state: in a salt it's usually smaller, and in an alloy it also counts how the atoms share the space.", "Our own script averages the atoms' charges, and gives any maximum of the density on a bond between two like atoms of a non-metal or metalloid to those atoms.", "Electrons between the atoms, as in an electride, count as an atom's unless the density has a maximum there."], "values": {"mean_charges_e": {"La": 1.13, "Ru": -1.52, "Rh": -1.49}, "charges_of_unlike_sites_e": {"La1": 1.22, "La2": 1.03}, "mean_basin_volumes_Å3": {"La": 24.2, "Ru": 27.2, "Rh": 27.9}}, "structure": {"cell": {"a": 11.754, "b": 4.321, "c": 8.951, "beta": 127.8}, "sites": [["La", "4i", 0.0803, 0, 0.3781], ["La", "4i", 0.3122, 0, 0.9098], ["Ru", "2a", 0, 0, 0], ["Rh", "4i", 0.3389, 0, 0.3544]], "relaxed_in": "r²SCAN", "starting_structure": "a calculated one from the Alexandria database"}, "ground_state": {"method": "r²SCAN", "program": "our DFT code", "energy_above_hull_meV_per_atom": 38, "magnetic_order": "none"}, "run_times": {"this_property": ["Our DFT code, r²SCAN single point with Bader charges (7 atoms, 540 k-points): 17 s on 16 vCPUs (AMD EPYC)."]}}